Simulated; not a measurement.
{"formula": "Mg2InWO6", "space_group": "P1", "property": "electronic permittivity and Born charges", "method": {"name": "HSE06 perturbation theory, with the ions held, on the structure from r²SCAN+U (U = 3 eV on W), in its magnetic order", "program": "dft", "known_error": "In our tests of HSE06 on 15 magnetic insulators, beside four in which it gave no value or didn't finish, the electronic permittivity was typically 6% from the measured one, and no crystal's mean error was much over 10%, except in two compounds of Eu, whose values were 20 and 51% too high, but no tested crystal had a moment on a 4d or 5d metal."}, "notes": ["The indices and the reflectance, at normal incidence, hold well below the gap and above the vibrations, and the polarisability is by Clausius and Mossotti's relation. A single permittivity is a mean over directions, and the single index and the reflectance follow from the mean electronic permittivity. The principal indices are listed lowest first, and the birefringence is their spread.", "Tensors have x along a and y in the plane of a and b, and a Born tensor is that of the atom at its site's listed position, with a row for each direction of the field. An element's sites are numbered in the structure's order.", "The structure's stability wasn't tested in HSE06.", "The values leave out spin–orbit coupling.", "The remaining notes are on the crystal's structure and ground state.", "The gap in r²SCAN+U may be too narrow, but a U on Mo or W can also open a gap in a crystal that is really a metal.", "The magnetic orders were compared without spin–orbit coupling, which is strong on W, and can change which is lowest.", "r²SCAN+U can choose the wrong magnetic order, or give one to a crystal that really has none.", "A U can give moments to a compound with one d electron that really has none, as it does the metal SrVO₃, and VO₂, whose ions really pair."], "caution": "Some of these results are doubtful; see the notes after them.", "values": {"electronic_permittivity": 4.26, "refractive_index": 2.06, "principal_refractive_indices": [2.036, 2.069, 2.084], "birefringence": 0.048, "reflectance_below_the_gap": 0.12, "electronic_polarisability_Å3_per_formula_unit": 13.9, "electronic_permittivity_tensor": [[4.27, 0.03, -0.08], [0.03, 4.29, 0], [-0.08, 0, 4.2]], "born_charges_e": [{"site": "Mg1", "mean": 2.17, "tensor": [[2.05, 0.3, 0.08], [-0.32, 2.01, 0], [0.03, 0.04, 2.44]]}, {"site": "Mg2", "mean": 2.05, "tensor": [[2.31, -0.13, -0.02], [0.12, 2.28, 0.01], [0.07, -0.02, 1.57]]}, {"site": "In", "mean": 3.75, "tensor": [[3.72, -0.65, 0.05], [0.58, 3.63, 0.08], [0.03, -0.02, 3.89]]}, {"site": "W", "mean": 5.82, "tensor": [[6.31, 0.6, 0.56], [-0.82, 5.56, -0.08], [0.56, -0.12, 5.58]]}, {"site": "O1", "mean": -2.39, "tensor": [[-3.37, 0.25, -1.21], [0.36, -1.66, 0.13], [-1.33, 0.09, -2.14]]}, {"site": "O2", "mean": -2.15, "tensor": [[-1.87, 0.44, 0.17], [0.41, -2.35, -0.82], [0.02, -0.78, -2.23]]}, {"site": "O3", "mean": -2.34, "tensor": [[-1.88, 0.42, 0.27], [0.55, -2.97, -1.0], [0.43, -1.04, -2.16]]}, {"site": "O4", "mean": -2.44, "tensor": [[-2.94, 0.01, -1.02], [0.23, -1.87, 0.39], [-0.93, 0.32, -2.52]]}, {"site": "O5", "mean": -2.25, "tensor": [[-2.24, -0.67, 0.43], [-0.63, -2.36, 0.63], [0.54, 0.96, -2.16]]}, {"site": "O6", "mean": -2.21, "tensor": [[-2.09, -0.56, 0.69], [-0.49, -2.27, 0.65], [0.58, 0.56, -2.27]]}]}, "structure": {"cell": {"a": 5.197, "b": 5.23, "c": 5.577, "alpha": 62.21, "beta": 62.53, "gamma": 60.97}, "sites": [["Mg", "1a", 0, 0, 0], ["Mg", "1a", 0.5013, 0.4847, 0.5068], ["In", "1a", 0.2922, 0.2778, 0.1439], ["W", "1a", 0.7945, 0.7934, 0.6183], ["O", "1a", 0.0532, 0.706, 0.8118], ["O", "1a", 0.1832, 0.5998, 0.3284], ["O", "1a", 0.4066, 0.0739, 0.8097], ["O", "1a", 0.6056, 0.8716, 0.3378], ["O", "1a", 0.6928, 0.4071, 0.8166], ["O", "1a", 0.8797, 0.1851, 0.3257]], "relaxed_in": "r²SCAN+U (U = 3 eV on W)", "starting_structure": "a calculated one from the Alexandria database"}, "ground_state": {"method": "r²SCAN+U", "program": "dft", "energy_above_hull_meV_per_atom": 60, "magnetic_order": "ferromagnetic"}, "notes_on_the_results": {"notes": ["Where the gap without exact exchange is narrow or closed, as it is here, HSE06's electronic permittivity can be far off.", "The remaining notes are on the crystal's structure and ground state.", "The lowest calculated mixture of competing phases rests on the fitted energy of W, with which that metal's compounds are usually off by 0.1 eV for each of its atoms, and seldom by over 0.3. Alloys and other metal-rich compounds of W are left out in r²SCAN+U, and one of them might lower the mixture."]}, "run_times": {"this_property": ["HSE06 single point (10 atoms, 48 k-points, spin-polarised): 76 s on 16 vCPUs (AMD EPYC).", "HSE06 DFPT permittivity and Born charges with their ground state (10 atoms, 48 k-points, further k-points of its own for the field's response, spin-polarised): 5.9 min on 16 vCPUs (AMD EPYC).", "Together these used 1.9 vCPU-hours."]}}